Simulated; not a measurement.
{"formula": "CsOsCl6", "space_group": "R-3m", "property": "electric field gradients and quadrupole couplings", "method": {"name": "r²SCAN+rVV10", "program": "dft", "known_error": "These runs use the DFT code's usual PAW data, as the ground state did."}, "notes": ["The gradients are for atoms at rest. Vzz is the tensor's principal value of largest size. A coupling is the size of eQVzz/h, for the isotope's tabulated quadrupole moment Q (Stone, IAEA, INDC(NDS)-0833, 2021).", "Spin–orbit coupling is left out, which can move the gradients at and beside Os. In our tests it moved some heavy elements' by next to nothing, and Bi's in Bi₂Se₃ by over half.", "We haven't compared a gradient at Os with measurement, so the known error doesn't cover it.", "The gradients are those of the magnetic state, whose order, uneven filling of the orbitals or slight distortion can give a site a gradient or an asymmetry that the structure's symmetry forbids. Where it makes a site's atoms differ, the largest is given. An NQR line leaves out the hyperfine field of that order, which would split it.", "The gradient at Os depends on how its open d shell is filled, which spin–orbit coupling, left out here, can change. In our tests on four salts of Fe with nearly degenerate d orbitals, the splittings were mostly 1.6 to 3 times too large.", "The remaining notes are on the crystal's structure and ground state.", "Without a U, the gap in r²SCAN+rVV10 of a compound with moments on an open d shell can be several times too narrow.", "With spin–orbit coupling a gap in r²SCAN+rVV10 is usually too narrow, so it needn't be nearer the real one than the gap without.", "The magnetic orders were compared without spin–orbit coupling, which is strong on Os, and can change which is lowest.", "r²SCAN+rVV10 can choose the wrong magnetic order, or give one to a crystal that really has none."], "structure": {"cell": {"a": 9.516, "c": 8.663}, "sites": [["Cs", "3a", 0, 0, 0], ["Os", "3b", 0, 0, 0.5], ["Cl", "18h", 0.1141, 0.8859, 0.6542]], "relaxed_in": "r²SCAN+rVV10", "starting_structure": "a calculated one, made by putting other elements into a structure from the Materials Project or the Crystallography Open Database and relaxing it with the learned potential PET-OMat"}, "values": {"sites": {"Cs": {"Vzz_1e21_V_per_m2": -2.72, "asymmetry": 0.0, "isotope": "133Cs", "quadrupole_coupling_size_MHz": 0.226, "highest_NQR_line_MHz": 0.048}, "Os": {"Vzz_1e21_V_per_m2": 1.16, "asymmetry": 0.0, "Vzz_axis": "along c", "isotope": "189Os", "quadrupole_coupling_size_MHz": 24.1, "highest_NQR_line_MHz": 12.1}, "Cl": {"Vzz_1e21_V_per_m2": 19.2, "asymmetry": 0.07, "isotope": "35Cl", "quadrupole_coupling_size_MHz": 37.9, "highest_NQR_line_MHz": 19.0}}}, "ground_state": {"method": "r²SCAN+rVV10", "program": "dft", "energy_above_hull_meV_per_atom": 24, "magnetic_order": "antiferromagnetic"}, "notes_on_the_results": {"notes": ["By Löwdin's projections in the DFT code, Os's d orbitals hold 6.14 electrons, and dxy + dx²−y² − (dxz + dyz)/2 − dz² is +0.01, with z along the axis of Vzz. These counts move charge from anions to cations, so they compare only between sites with like neighbours, and to about 0.03 electron. A positive imbalance makes Vzz more positive, but uneven p orbitals, which aren't counted, often outweigh it.", "The remaining notes are on the crystal's structure and ground state.", "The crystal lies 24 meV per atom above another structure of this formula, one from OQMD in space group C2/c."]}, "run_times": {"this_property": ["r²SCAN+rVV10 single point with electric field gradients (16 atoms, 80 k-points, spin-polarised): 59 s on 4 vCPUs (Intel Xeon).", "r²SCAN+rVV10 single point (16 atoms, 80 k-points, spin-polarised): 16 s on 16 vCPUs (AMD EPYC).", "Together these used 8.2 vCPU-minutes."]}}